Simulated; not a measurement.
{"formula": "Sr3Ga4O9", "space_group": "P-1", "property": "large polarons", "method": {"name": "r²SCAN, by Fröhlich's model and Feynman's solution of it, from the band masses, the Born charges and the vibrations at Γ", "program": "dft", "known_error": "In our tests on six simple semiconductors and halides, the electrons' coupling lay within 20% of the value that follows from measurements in five (listed by Devreese, arXiv:cond-mat/0004497) and was half of it in CuCl (whose measured phonon we took from memory), and holes, edges of d or f bands and compounds of Pb, Bi or Po weren't tested."}, "notes": ["Masses are in electron masses, at the polar phonons' energy from each band edge, and α is the Fröhlich coupling. The model leaves out short-range forces, which can trap a carrier whatever its α.", "Here k is in the reciprocal vectors of the cell that is given.", "The remaining notes are on the crystal's structure and ground state.", "The gap in r²SCAN is typically 20 to 30% too narrow, by our tests."], "values": {"electron_frohlich_coupling": 2.29, "electron_polaron_binding_meV": 117, "electron_polaron_mass_m_e": 0.61, "hole_frohlich_coupling": 13.6, "hole_polaron_binding_meV": null, "hole_polaron_mass_m_e": null, "mean_longitudinal_polar_phonon_meV": 50}, "structure": {"cell": {"a": 6.753, "b": 8.036, "c": 9.719, "alpha": 85.11, "beta": 72.59, "gamma": 74.34}, "sites": [["Sr", "2i", 0.0589, 0.0523, 0.1887], ["Sr", "2i", 0.1852, 0.5687, 0.1771], ["Sr", "2i", 0.3129, 0.2151, 0.4609], ["Ga", "2i", 0.2511, 0.7498, 0.4433], ["Ga", "2i", 0.3356, 0.5515, 0.7335], ["Ga", "2i", 0.3907, 0.1707, 0.8005], ["Ga", "2i", 0.4388, 0.8052, 0.9189], ["O", "2i", 0.0197, 0.8169, 0.3759], ["O", "2i", 0.2063, 0.3733, 0.7627], ["O", "2i", 0.2168, 0.7409, 0.6383], ["O", "2i", 0.2425, 0.0155, 0.8984], ["O", "2i", 0.2921, 0.2426, 0.2028], ["O", "2i", 0.3012, 0.6359, 0.9123], ["O", "2i", 0.377, 0.5223, 0.3711], ["O", "2i", 0.4106, 0.8009, 0.1142], ["O", "2i", 0.4366, 0.8975, 0.3849]], "relaxed_in": "r²SCAN", "starting_structure": "a calculated one from the Materials Project"}, "ground_state": {"method": "r²SCAN", "program": "dft", "energy_above_hull_meV_per_atom": 0, "magnetic_order": "none"}, "notes_on_the_results": {"notes": ["ε∞ is 3.13 and ε₀ is 9.33, and 1/ε∞ − 1/ε₀, as a mean over directions, is 0.212. The longitudinal polar modes that screen most lie between 17 and 90 meV. One mean stands for them only roughly.", "Electrons, at Γ: the conductivity mass is 0.39, and α uses ⟨√m⟩² = 0.38. Summed over the polar modes, α is 2.29, and with a mean phonon of 50 meV the length √(ħ/2mω) is 14.2 Å. The polaron is bound by 117 meV, and its mass is 0.61.", "Holes, at a point near k = (0.44, 0.6, 0.19): the conductivity mass is 13, and α uses ⟨√m⟩² = 13. Summed over the polar modes, α is 13.56, and with a mean phonon of 49 meV the length √(ħ/2mω) is 2.4 Å. The polaron is bound by 1110 meV, and its mass is 6800. By direction and band, the masses run from about 5.6 to 21 or more, so one mass stands for them only roughly. The polaron's binding and mass count as no value, since so strongly coupled a carrier may well trap itself and hop, which a large polaron's model doesn't describe. Many carriers would lie further from the edge than the band was followed, so the conductivity mass and the polaron's mass are rough.", "Each band within 0.12 eV of an edge is calculated out to 0.4 Å⁻¹ from it, and interpolated smoothly between the calculated directions. The conductivity mass is from the carriers' mean squared speed in those bands, by Boltzmann's weights. Their kT is set to two fifths of the phonons' energy, so that a parabolic band's current would be carried at that energy.", "For the coupling and the range of masses, a band is taken as a parabola in each direction, which understates α and the polaron's mass where it flattens further out. Where it doesn't reach the phonons' energy, the parabola is fitted where it comes nearest to that, and is rough. In the coupling, a split-off band counts by its Boltzmann factor at 300 K, or is left out if it's over 0.04 eV away and flat in some direction. A polaron's mass is the conductivity mass times the factor that Feynman's whole solution gives for the ellipsoid that best fits its band."]}, "run_times": {"this_property": ["r²SCAN DFPT Γ-point phonons, permittivity and Born charges with their ground state (32 atoms, 24 k-points, 64-point k-mesh for the field's response in a reduced basis): 63 min on 16 vCPUs (AMD EPYC).", "r²SCAN single point with band energies, 3 runs (32 atoms, 24 k-points): from 12 s (bands at 1 k-point) to 2.0 min (bands at 393 k-points) on 16 vCPUs, summing to 2.8 min.", "Together these used 18 vCPU-hours."]}}